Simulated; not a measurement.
{"material": "AlN with Mg on 12.5% of the cation sites and Hf on 12.5% of the cation sites, with the dopants in quasi-random arrangement 2, stress-free", "wanted": "its permittivity, stiffness and piezoelectric constants", "series": ["AlN with 6 Mg on cation sites and 6 Hf on cation sites, in a cell of 48 formula units, stress-free: the dopants' arrangement changes", "AlN with n Mg on cation sites and n Hf on cation sites, in a cell of 48 formula units, with the dopants in quasi-random arrangement 2, stress-free: the number n changes"], "method": "Plane-wave PAW DFT in our DFT code, at 0 K, in a neutral periodic cell of 48 formula units, Al36Mg6Hf6N48, with a smooth cutoff centred at 570 eV (510 in HSE06). Structures were searched with the learned potential PET-MAD, and relaxed on the forces of r²SCAN+rVV10. The cations are in one fixed quasi-random arrangement. The cell's a and c are relaxed, and it keeps its hexagonal shape. Values in r²SCAN, PBEsol, LDA and HSE06 are each relaxed again in that functional, on its own lattice. Gaps are between the last filled and the first empty level on four k-points that include Γ, after a search for lower electronic states. Optical permittivities and Born charges are by perturbation theory, on k-points that our DFT code refines. The ions' harmonic response, the stiffness and the Berry phases are by finite differences on the k-point (¼, ¼, ¼), and in HSE06 on those four points.", "definitions": "Permittivities are relative and at fixed strain, stiffnesses are at fixed field, and piezoelectric constants are the proper ones. All are those of one domain, with no part from moving walls, hopping defects or a change of phase. Axis 3 is c, from a cation to the anion that it bonds along c, and the tensors are averaged about it. d33f = e33/C33 and e31f = e31 − e33·C13/C33 are a clamped film's, kt² = e33²/(e33² + ε₀·ε33·C33), and the sound speed is the longitudinal one at open circuit. The effective polar frequency is that at which one vibration with all the Born charges' strength would give the ions' part of the permittivity. The shifts are means along axis 3, for a field or a strain along it, and linearity is tested only there. Coordinations are Hoppe's effective ones.", "known_errors": ["Mean errors of r²SCAN+rVV10 against measurements at room temperature, with marks that were set beforehand: undoped wurtzites' stiffness, 5% on 15 values (mark 10%); undoped wurtzites' piezoelectric constants, 17% on 6 values (mark 20%); undoped wurtzites' static permittivity, 8% on 5 values (mark 15%); AlScN's stiffness, 5% on 14 values (mark 10%) and 8% on 6 changes with doping (mark 50%); AlScN's piezoelectric constants e, 10% on 11 values (mark 20%) and 22% on 2 changes with doping (mark 50%); AlScN's piezoelectric constants d, 13% on 7 values (mark 30%); d33 in wurtzite alloys other than AlScN, 57% on 4 values (mark 30%), which misses; their gain in d33, 37% on 6 changes with doping (mark 50%); AlN alloys' coupling, 36% on 7 values (mark 30%) and 65% on 2 changes with doping (mark 50%), which misses; AlN alloys' sound speed, 6% on 5 values (mark 7%) and 20% on 3 changes with doping (mark 50%); AlN alloys' static permittivity, 19% on 8 values (mark 20%); wurtzites' optical permittivity, 12% on 11 values (mark 10%) and 37% on 5 changes with doping (mark 50%), which misses.", "For AlN and its alloys alone, the sizes were off by these amounts: static permittivity −35 to +15% (9 values); constants e −13 to +24% (14 values); constants d −22 to +28% (9 values); coupling −4 to +94% (7 values); stiffness −16 to +14% (19 values); optical permittivity −6 to −3% (3 values).", "Most alloys' measured values are films' or resonators', and laboratories differ by up to about half, so that error may not all be the method's. Strained films, GaN's piezoelectric constants and hosts other than AlN, GaN and ZnO weren't checked against measurements.", "Against denser k-meshes, in three alloys, the semilocal permittivities, stiffnesses and e33 moved by 0.2% at most, and the shears' e by under 2%.", "In 8 polar cells VASP, along our DFT code's patterns of shifts, differed on average by 12.6% in the ions' part of ε33, 1.2% in e33 and 0.3% in C33.", "In 12 nitride alloys, the standard deviation between two or three quasi-random arrangements was 0 to 8% in e33, 1 to 12% in d33f and 0 to 5% in ε33."], "phases": {"wurtzite": {"static_permittivity_33": {"r²SCAN+rVV10": 11.22, "r²SCAN": 11.21, "PBEsol": 12.04, "LDA": 11.8, "HSE06": 11.31}, "static_permittivity_11": {"r²SCAN+rVV10": 8.55, "r²SCAN": 8.58, "PBEsol": 9.11, "LDA": 8.91, "HSE06": 8.5}, "optical_permittivity_33": {"r²SCAN+rVV10": 4.84, "r²SCAN": 4.82, "PBEsol": 5.3, "LDA": 5.21, "HSE06": 4.69}, "optical_permittivity_11": {"r²SCAN+rVV10": 4.61, "r²SCAN": 4.59, "PBEsol": 5.02, "LDA": 4.94, "HSE06": 4.48}, "e33_C_per_m2": {"r²SCAN+rVV10": 2.26, "r²SCAN": 2.18, "PBEsol": 2.34, "LDA": 2.44, "HSE06": 2.3}, "e31_C_per_m2": {"r²SCAN+rVV10": -0.72, "r²SCAN": -0.69, "PBEsol": -0.75, "LDA": -0.78, "HSE06": -0.72}, "e15_C_per_m2": {"r²SCAN+rVV10": -0.29, "r²SCAN": -0.27, "PBEsol": -0.31, "LDA": -0.32, "HSE06": -0.28}, "d33_pm_per_V": {"r²SCAN+rVV10": 13.6, "r²SCAN": 12.9, "PBEsol": 16.3, "LDA": 16.7, "HSE06": 14.2}, "d31_pm_per_V": {"r²SCAN+rVV10": -5.1, "r²SCAN": -4.8, "PBEsol": -6.1, "LDA": -6.2, "HSE06": -5.3}, "d15_pm_per_V": {"r²SCAN+rVV10": -2.7, "r²SCAN": -2.6, "PBEsol": -3.2, "LDA": -3.2, "HSE06": -2.6}, "d33f_pm_per_V": {"r²SCAN+rVV10": 8.74, "r²SCAN": 8.4, "PBEsol": 9.98, "LDA": 10.04, "HSE06": 9.08}, "e31f_C_per_m2": {"r²SCAN+rVV10": -1.81, "r²SCAN": -1.71, "PBEsol": -1.96, "LDA": -2.08, "HSE06": -1.85}, "thickness_coupling_kt2_percent": {"r²SCAN+rVV10": 16.6, "r²SCAN": 15.6, "PBEsol": 18.0, "LDA": 19.0, "HSE06": 17.3}, "C33_GPa": {"r²SCAN+rVV10": 258, "r²SCAN": 260, "PBEsol": 235, "LDA": 243, "HSE06": 254}, "C11_GPa": {"r²SCAN+rVV10": 334, "r²SCAN": 333, "PBEsol": 311, "LDA": 327, "HSE06": 333}, "C12_GPa": {"r²SCAN+rVV10": 141, "r²SCAN": 138, "PBEsol": 137, "LDA": 145, "HSE06": 141}, "C13_GPa": {"r²SCAN+rVV10": 124, "r²SCAN": 121, "PBEsol": 122, "LDA": 129, "HSE06": 125}, "C44_GPa": {"r²SCAN+rVV10": 106, "r²SCAN": 106, "PBEsol": 97, "LDA": 101, "HSE06": 107}, "sound_speed_along_c_km_per_s": {"r²SCAN+rVV10": 8.35, "r²SCAN": 8.35, "PBEsol": 8.05, "LDA": 8.15, "HSE06": 8.32}, "gap_eV": {"r²SCAN+rVV10": 3.25, "r²SCAN": 3.27, "PBEsol": 2.8, "LDA": 2.78, "HSE06": 4.1}, "lattice_constants_A": {"r²SCAN+rVV10": [3.205, 5.01], "r²SCAN": [3.209, 5.021], "PBEsol": [3.214, 5.012], "LDA": [3.188, 4.968], "HSE06": [3.209, 5.005]}, "what_explains_them_in_r²SCAN+rVV10": {"c_over_a": 1.563, "mean_u": 0.3884, "least_and_most_buckling_of_a_column_A": [0.38, 0.65], "volume_per_cation_site_A3": 22.29, "density_g_per_cm3": 4.44, "by_element": {"Al": {"coordination": 4.0, "bond_A": 1.899, "bader_charge_e": 2.5, "born_charge_11_33_e": [2.59, 2.73], "shift_against_N_pm_per_MV_per_cm": 0.24, "shift_against_N_pm_per_percent_of_strain": 0.94}, "Hf": {"coordination": 4.0, "bond_A": 2.036, "bader_charge_e": 2.32, "born_charge_11_33_e": [3.49, 3.92], "shift_against_N_pm_per_MV_per_cm": 0.44, "shift_against_N_pm_per_percent_of_strain": 2.82}, "Mg": {"coordination": 4.0, "bond_A": 2.059, "bader_charge_e": 1.7, "born_charge_11_33_e": [1.84, 2.02], "shift_against_N_pm_per_MV_per_cm": 0.31, "shift_against_N_pm_per_percent_of_strain": 1.76}, "N": {"coordination": 3.8, "bond_A": 1.926, "bader_charge_e": -2.37, "born_charge_11_33_e": [-2.6, -2.79]}}, "largest_shear_stress_that_the_held_shape_leaves_GPa": 0.9, "effective_polar_frequency_11_33_per_cm": [630, 528], "ions'_part_of_the_permittivity_33": {"linear": 6.38, "between fields of ±1 MV/cm": 6.38}, "with_the_ions_clamped": {"e33_C_per_m2": -0.44, "C33_GPa": 410}, "ions'_part_of_e33_C_per_m2": {"linear": 2.7, "between strains of ±0.5%": 2.7}}}}, "changes": {"from": "AlN with Mg on 12.5% of the cation sites and Hf on 12.5% of the cation sites, stress-free", "the wurtzite phase's static permittivity along c": {"r²SCAN+rVV10": -0.75, "r²SCAN": -0.72, "PBEsol": -0.84, "LDA": -0.9, "HSE06": -0.79, "methods_agree_on_the_sign": "yes"}, "the wurtzite phase's e33, in C/m²": {"r²SCAN+rVV10": -0.17, "r²SCAN": -0.16, "PBEsol": -0.2, "LDA": -0.23, "HSE06": -0.16, "methods_agree_on_the_sign": "yes"}, "the wurtzite phase's d33 with its plane clamped, in pm/V": {"r²SCAN+rVV10": -1.15, "r²SCAN": -1.05, "PBEsol": -1.44, "LDA": -1.57, "HSE06": -1.12, "methods_agree_on_the_sign": "yes"}, "the wurtzite phase's thickness coupling kt², in %": {"r²SCAN+rVV10": -1.9, "r²SCAN": -1.7, "PBEsol": -2.2, "LDA": -2.6, "HSE06": -1.7, "methods_agree_on_the_sign": "yes"}, "the wurtzite phase's C33, in GPa": {"r²SCAN+rVV10": 12, "r²SCAN": 12, "PBEsol": 13, "LDA": 13, "HSE06": 12, "methods_agree_on_the_sign": "yes"}}, "r²SCAN+rVV10_structure_of_the_wurtzite_phase": {"cell_A": [[9.616, 0.0, 0.0], [0.0, 11.103, 0.0], [0.0, 0.0, 10.02]], "fractional_positions": {"Al": "0.9964 0.9995 0.0026; 0.1581 0.2507 0.0047; 0.0036 0.1645 0.2513; 0.1647 0.4166 0.2596; 0.9992 0.9975 0.5001; 0.1640 0.2516 0.5002; 0.0080 0.1647 0.7507; 0.1645 0.4150 0.7463; 0.1626 0.7519 0.0015; 0.0002 0.6695 0.2556; 0.1619 0.9171 0.2547; 0.9990 0.5032 0.5022; 0.1638 0.7504 0.4983; 0.0061 0.6731 0.7463; 0.1604 0.9155 0.7461; 0.3260 0.1625 0.2582; 0.4929 0.2510 0.5020; 0.3194 0.1683 0.7450; 0.4929 0.4196 0.7476; 0.3272 0.6719 0.2552; 0.5034 0.9179 0.2580; 0.3240 0.5052 0.5059; 0.3256 0.6703 0.7535; 0.6725 0.9947 0.0068; 0.8399 0.2442 0.0051; 0.6709 0.1611 0.2610; 0.8374 0.4149 0.2554; 0.6722 0.9928 0.4966; 0.8436 0.2505 0.4956; 0.8379 0.4124 0.7478; 0.6726 0.5018 0.0001; 0.8348 0.7524 0.0042; 0.6734 0.6705 0.2591; 0.6740 0.4960 0.5005; 0.8407 0.7539 0.4965; 0.8424 0.9176 0.7508", "Hf": "0.9977 0.5025 0.9960; 0.3293 0.9948 0.9867; 0.5043 0.2480 0.9941; 0.4970 0.4225 0.2520; 0.6731 0.1650 0.7312; 0.6705 0.6636 0.7375", "Mg": "0.3305 0.0002 0.5043; 0.3279 0.5076 0.9935; 0.5010 0.7469 0.0036; 0.4966 0.7492 0.4868; 0.4981 0.9127 0.7413; 0.8374 0.9171 0.2479", "N": "0.0129 0.0086 0.1869; 0.1667 0.2534 0.1945; 0.0025 0.1655 0.4407; 0.1613 0.4169 0.4493; 0.0007 0.0038 0.6930; 0.1624 0.2529 0.6897; 0.0002 0.1652 0.9424; 0.1601 0.4057 0.9346; 0.0012 0.4980 0.2011; 0.1623 0.7522 0.1922; 0.9999 0.6646 0.4442; 0.1541 0.9111 0.4408; 0.9976 0.5038 0.6982; 0.1652 0.7521 0.6879; 0.9983 0.6772 0.9363; 0.1472 0.9100 0.9371; 0.3310 0.9996 0.1978; 0.5001 0.2424 0.1996; 0.3300 0.1816 0.4423; 0.4991 0.4196 0.4552; 0.3184 0.0066 0.7166; 0.4847 0.2534 0.6976; 0.3201 0.1773 0.9385; 0.5114 0.4218 0.9411; 0.3202 0.5047 0.2010; 0.5019 0.7467 0.2149; 0.3154 0.6599 0.4408; 0.5101 0.9268 0.4421; 0.3277 0.4999 0.6970; 0.4907 0.7365 0.6956; 0.3173 0.6778 0.9378; 0.5127 0.9242 0.9478; 0.6593 0.0078 0.1923; 0.8332 0.2497 0.1964; 0.6686 0.1721 0.4568; 0.8373 0.4140 0.4437; 0.6822 0.9932 0.6866; 0.8533 0.2540 0.6861; 0.6837 0.1599 0.9383; 0.8252 0.4052 0.9396; 0.6788 0.5022 0.1915; 0.8366 0.7385 0.1903; 0.6850 0.6568 0.4509; 0.8372 0.9170 0.4504; 0.6681 0.4801 0.6896; 0.8488 0.7576 0.6883; 0.6840 0.6588 0.9415; 0.8344 0.9159 0.9447"}}, "run_times": ["one phase's search with PET-MAD, and its r²SCAN+rVV10 relaxations in our DFT code, 2 runs (96 atoms): 263 to 272 s each on 8 vCPUs (Intel Xeon).", "r²SCAN+rVV10 relaxations and responses to fields and strains, for 1 phase, in our DFT code (96 atoms): 728 s on 16 vCPUs (AMD EPYC).", "the phases relaxed again in r²SCAN, in our DFT code, with steps from PET-MAD (96 atoms): 108 s on 8 vCPUs (Intel Xeon).", "r²SCAN relaxations and responses to fields and strains, for 1 phase, in our DFT code (96 atoms): 778 s on 16 vCPUs (Intel Xeon).", "the phases relaxed again in PBEsol, in our DFT code, with steps from PET-MAD (96 atoms): 41 s on 8 vCPUs (Intel Xeon).", "PBEsol relaxations and responses to fields and strains, for 1 phase, in our DFT code (96 atoms): 395 s on 16 vCPUs (Intel Xeon).", "the phases relaxed again in LDA, in our DFT code, with steps from PET-MAD (96 atoms): 53 s on 8 vCPUs (Intel Xeon).", "LDA relaxations and responses to fields and strains, for 1 phase, in our DFT code (96 atoms): 765 s on 16 vCPUs (Intel Xeon).", "HSE06 relaxations and responses to fields and strains, for 1 phase, in our DFT code (96 atoms): 8,128 s on 16 vCPUs (Intel Xeon)."]}